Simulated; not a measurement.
{"formula": "CaV2O4", "space_group": "Fddd", "property": "lattice thermal conductivity", "of": {"temperature_K": 300}, "method": {"name": "the phonons' Boltzmann equation with three-phonon, four-phonon and isotope scattering but none by spins, and wave-like tunnelling between branches, on forces from r²SCAN+U", "program": "The DFT code, phono3py 4.13 and FourPhonon 1.3, with our own scripts for the force constants", "known_error": "Our test against measurement left out runs that failed such a check."}, "notes": ["The crystal is taken as perfectly ordered, and any mixing of its elements on one kind of site, as in a solid solution, would usually lower the conductivity, and greatly if their masses differ widely.", "Wavevectors q are in the reciprocal axes of the conventional cell.", "The remaining notes are on the crystal's structure and ground state.", "In our tests on oxides, the gap in r²SCAN with a U missed measured ones by 0.5 eV on average, and was about as often too wide as too narrow.", "r²SCAN+U can choose the wrong magnetic order, or give one to a crystal that really has none."], "caution": "Some of these results are doubtful; see the notes after them.", "values": {"conductivity_W_per_m_K": null}, "structure": {"origin_choice": 2, "cell": {"a": 8.215, "b": 8.777, "c": 9.33}, "sites": [["Ca", "8a", 0.125, 0.125, 0.125], ["V", "16d", 0.5, 0.5, 0.5], ["O", "32h", 0.0078, 0.0217, 0.7253]], "relaxed_in": "r²SCAN+U (U = 1 eV on V)", "starting_structure": "a calculated one from the Materials Project"}, "ground_state": {"method": "r²SCAN+U", "program": "dft", "energy_above_hull_meV_per_atom": 77, "magnetic_order": "antiferromagnetic"}, "notes_on_the_results": {"notes": ["Those differ slightly, which adds to the error of any difference between the runs, and can by itself fail a check.", "The conductivity isn't settled, since the fitted force constants miss the cubic forces by 38.3%, where the limit is 25%. That is a failure of the fit, which in a magnet or a metal can come of the electrons changing their state as the atoms move.", "The solution itself came to 6.70 W/(m K), as a mean over directions. That and the figures below may be far off, and count as no values. The force constants were fitted to the forces in 50 randomly displaced supercells, with Born charges found by perturbation theory with PBEsol+U, on the crystal as relaxed in that, with a U of 2.4 eV on V.", "By direction, the solution came to 6.46 W/(m K) along a, 7.99 along b and 5.67 along c.", "The forces are those of the antiferromagnetic state that was calculated, at 0 K. Its spins or orbitals then have less symmetry than the crystal, so the fit averages the force constants over their domains, and misses the harmonic forces by 4.1%. Heat that the spins carry is left out, and so is their scattering of phonons. That scattering would lower the lattice's part, above all where the spins are disordered. In our test at 300 K, MnF₂, MnO and MnTe, and NiO and Fe₂O₃ with a U, came out at 0.7 to 1.4 times their measured conductivities, but Cr₂O₃ at 3.4 times.", "The heat capacity is 2.66 MJ/(m³ K). In displacements as large as classical thermal motion's, the cubic forces are 18% of the harmonic ones. The strongest bonds set that figure, which says little of a loosely held atom. Over all the modes, most of which carry little heat, the phonons' widths are on average 2.7% of their frequencies. Four-phonon collisions make 3% of the scattering of those that carry the heat.", "Half of the heat is carried by phonons below 84 cm⁻¹, and nine tenths below 244, in a spectrum that reaches 665. Half is carried by free paths of over 19 nm, in modes that hold 1.2% of the heat capacity. Half is carried by phonons that are faster than 4.0 km/s, and half by those that live longer than 4.4 ps. These medians follow whichever modes still carry the heat, so more scattering can raise them.", "By frequency, in steps of 50 cm⁻¹ from zero, the shares of the heat are 22, 35, 18, 8, 8, 3 and 2%, with 4% above 350. By branch, counted from the lowest at each wavevector, the first 6 carry 18, 29, 27, 3, 3 and 2%, and the other 36 together 19%.", "These are the 8 modes with the largest shares of the heat on this mesh of 500 wavevectors, each with its number of equivalent wavevectors, its frequency, speed and lifetime, and their joint share: branch 3 at q = (1/5, 1/5, 0), ×4, 84 cm⁻¹, 7.0 km/s, 14 ps, 3.7%; branch 3 at q = (1/5, 1/5, 1/5), ×8, 100 cm⁻¹, 7.0 km/s, 7.8 ps, 3.4%; branch 3 at q = (0, 1/5, 0), ×2, 54 cm⁻¹, 7.1 km/s, 22 ps, 3.2%; branch 2 at q = (0, 1/5, 0), ×2, 37 cm⁻¹, 4.7 km/s, 39 ps, 2.6%; branch 2 at q = (0, 0, 1/5), ×2, 27 cm⁻¹, 3.7 km/s, 65 ps, 2.4%; branch 2 at q = (0, 1/5, 1/5), ×4, 47 cm⁻¹, 4.5 km/s, 24 ps, 2.4%; branch 3 at q = (0, 1/5, 1/5), ×4, 78 cm⁻¹, 6.9 km/s, 10 ps, 2.4%; branch 3 at q = (1/5, 0, 1/5), ×4, 76 cm⁻¹, 6.8 km/s, 9.6 ps, 2.3%. The modes nearest Γ also stand for the longer waves that the mesh misses, so their shares, and those of the lowest frequencies, depend on the mesh.", "It would be 3% higher without four-phonon scattering, the same with one isotope of each element, and 1% higher by relaxation times. Tunnelling between modes gives 9% of it, or 0.62 W/(m K), which is left out of the shares of the heat above. Our own correction for the longest sound waves, which phono3py's mesh samples poorly, gives 13% of the conductivity. In grains of 100 nm, whose walls scatter every phonon, it is 5.04 W/(m K), or 75% as much. That includes 0.62 W/(m K) of tunnelling, which was calculated again with the walls' scattering added to the modes' widths. Of the heat in those grains, tunnelling aside, half is carried below 101 cm⁻¹ and nine tenths below 265, and the lowest three branches carry 65%. With tunnelling, the conductivity within such a grain is 4.93 W/(m K) along a, 5.85 along b and 4.34 along c. Tunnelling isn't calculated again for the mean values without four-phonon scattering and with one isotope of each element, but is held at 0.62 W/(m K).", "By the fitted force constants, the lowest optical mode at Γ is 167 cm⁻¹, with 57% of its kinetic energy on V, 28% on O and 15% on Ca; and the lowest mode of the waves that double the cell, at q = (1/2, 1/2, 1/2), is 64 cm⁻¹, with 50% of its kinetic energy on V, 33% on O and 17% on Ca. A mode can be low because its atoms are heavy, so these shares needn't show which atom is held most loosely.", "A separate calculation of its harmonic spectrum, by frozen waves, found no imaginary mode at its own wavevectors.", "The remaining notes are on the crystal's structure and ground state.", "The crystal's relaxation began in space group I4_1/amd with 14 atoms in the primitive cell, and didn't keep that symmetry.", "The crystal lies 77 meV per atom above another structure of this formula, one from the Materials Project in space group P2_1/c."]}, "run_times": {"this_property": ["Drawing of randomly displaced supercells: 3 s on 4 vCPUs (AMD EPYC).", "r²SCAN+U single point, 50 runs (spin-polarised): from 2.1 min (84 atoms, 2×2×2 k-mesh) to 19 min (140 atoms, 12 k-points) on 16 vCPUs (AMD EPYC), summing to 5.8 h.", "r²SCAN+U single point, with its SCF unconverged, 4 runs (spin-polarised): from 12 min (84 atoms, 2×2×2 k-mesh) to 26 min (140 atoms, 4 k-points) on 16 vCPUs (AMD EPYC), summing to 79 min.", "r²SCAN+U single point, 4 runs (spin-polarised): from 53 min (112 atoms, 6 k-points) to 1.8 h (140 atoms, 4 k-points) on 32 vCPUs, summing to 4.6 h.", "PBEsol+U single point, 2 runs (28 atoms, 32 k-points, spin-polarised): 31 s each on 4 vCPUs (AMD EPYC).", "PBEsol+U single point (28 atoms, 128 k-points, spin-polarised): 19 s on 16 vCPUs (AMD EPYC).", "PBEsol+U search for the lowest filling of the orbitals (28 atoms, 8 k-points, spin-polarised, light settings): 8.0 min on 4 vCPUs (AMD EPYC).", "PBEsol+U relaxation (28 atoms, 32 k-points, spin-polarised, 7 steps): 19 s on 16 vCPUs (AMD EPYC).", "PBEsol+U single point with band energies, 2 runs (28 atoms, 128 k-points, spin-polarised): 31 s (bands at 23 k-points) and 43 s (bands at 58 k-points) on 16 vCPUs (AMD EPYC).", "PBEsol+U DFPT permittivity and Born charges with their ground state (28 atoms, 72 k-points, 288-point k-mesh for the field's response in a reduced basis, spin-polarised): 11 min on 16 vCPUs (AMD EPYC).", "phono3py and FourPhonon, phonon Boltzmann transport with three-phonon scattering and randomly sampled four-phonon processes, after a fit of force constants to given forces (14 atoms, 500 three-phonon q-points): 3.6 min on 16 vCPUs (AMD EPYC).", "Together these used 268 vCPU-hours."]}}